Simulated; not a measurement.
{"formula": "K2NiCl5", "space_group": "I4mm", "property": "refractive index and optical absorption", "method": {"name": "r²SCAN+U+rVV10 by independent particles, moved to HSE06's gap, without excitons, local fields, phonons or spin–orbit coupling", "program": "dft", "known_error": "We have no test on magnets, and in our tests on 54 other crystals with direct gaps over 1.2 eV, it missed the refractive index measured below the gap by 3% on average."}, "notes": ["HSE06 can hold up moments and open a false gap in a compound that is really a metal, as many with one d electron or a mixed valence are.", "The onsets share the error of HSE06's gap. In our tests on 44 magnetic insulators of 3d metals, HSE06 missed the measured gap, mostly an edge of absorption, by 0.7 eV on average, and was usually too wide.", "Coordinates of k are in the reciprocal axes of the conventional cell.", "The remaining notes are on the crystal's structure and ground state.", "In our tests on five chlorides and bromides, the gap in r²SCAN with a U was up to 1.5 eV too narrow.", "r²SCAN+U+rVV10 can choose the wrong magnetic order, or give one to a crystal that really has none."], "caution": "Some of these results are doubtful; see the notes after them.", "structure": {"cell": {"a": 6.984, "c": 8.663}, "sites": [["K", "4b", 0, 0.5, 0], ["Ni", "2a", 0, 0, 0.2201], ["Cl", "2a", 0, 0, 0.9573], ["Cl", "8c", 0.2243, 0.2243, 0.254]], "relaxed_in": "r²SCAN+U+rVV10 (U = 2.4 eV on Ni)", "starting_structure": "a calculated one from the Alexandria database"}, "values": {"refractive_index_at_long_wavelengths": 2.24, "electronic_permittivity": 5.01, "refractive_index_at_589_nm": 1.39, "refractive_index_at_589_nm_by_polarisation": {"across c": 1.43, "along c": 1.33}, "birefringence_at_long_wavelengths": 0.553, "birefringence_at_589_nm": 0.104, "abbe_number": null, "onset_of_direct_absorption_at_1_per_μm_eV": 1.43, "onset_above_band_gap_eV": 0.07, "onset_of_direct_absorption_at_10_per_μm_eV": 1.52, "direct_absorption_at_589_nm_per_μm": 21, "efficiency_of_an_ideal_solar_cell_0.5_μm_thick_by_direct_absorption_percent": 30.7}, "ground_state": {"method": "r²SCAN+U+rVV10", "program": "dft", "energy_above_hull_meV_per_atom": 88, "magnetic_order": "ferromagnetic"}, "notes_on_the_results": {"notes": ["Every transition is moved up by 0.81 eV, which makes the least direct gap 1.43 eV, as in HSE06. The band gap in HSE06 is 1.36 eV, and without phonons nothing is absorbed between the two.", "The transition across r²SCAN+U+rVV10's least direct gap, at the zone-boundary point k = (0.5, 0.5, 0), is weak: its Kane energy 2|p|²/m is 0.43 eV, as a mean over polarisations (0.65 across c and 0.00 along c). No transition at that point up to 3.0 eV higher has a mean Kane energy of 1 eV. But absorption is strong just above that gap, so the transition across the least direct gap doesn't describe the edge.", "Some polarisation reaches 1 per μm at 1.43 eV, and at 1.51 eV all of them do, a spread of 0.08 eV. By axis, it is first reached at 1.43 eV across c and 1.51 eV along c.", "Up to 8 eV, the mean ε₂, smoothed by 0.1 eV, has peaks of 9.7 at 1.6 eV, 1.6 at 3.5 eV, 2.6 at 4.3 eV and 0.96 at 6.0 eV.", "Light of 589 nm lies above the direct gap, so the index there is the real part of a complex one, which we haven't tested and which can change fast with the wavelength. The mean index doesn't rise from 656 nm to 486, where it is 1.59 and 1.28, so it has no Abbe number.", "Sunlight (AM1.5G) offers 34.2 mA/cm² above the band gap of 1.36 eV, of which a film 500 nm thick on a mirror, with no reflection at its front, absorbs 31.3 by direct transitions. With only the radiative loss of a perfect absorber with that gap, a film's efficiency would be 30.7%. That is as uncertain as the absorption near the edge.", "The shift exceeds the gap that it corrects, so the strength of the absorption near the edge is uncertain. Where that absorption is strong, the index is uncertain too, even at long wavelengths. In a magnet one shift for all transitions is crude, and those within an ion's own shell, which colour many such crystals, are missing.", "The remaining notes are on the crystal's structure and ground state.", "Another structure of this formula, one from Alexandria in space group P4/mmm, lies 10 meV per atom below the crystal."]}, "run_times": {"this_property": ["HSE06 single point with band energies (8 atoms, 45 k-points, bands at 4 k-points, spin-polarised): 35 s on 16 vCPUs (Intel Xeon).", "r²SCAN+U+rVV10 single point with independent-particle optics (8 atoms, 256 k-points, 80 bands, k·p interpolation between the k-points, spin-polarised): 4.7 min on 4 vCPUs (Intel Xeon).", "r²SCAN+U+rVV10 single point with independent-particle optics (8 atoms, 256 k-points, 1 k-point for the optics, 18 empty bands, spin-polarised): 2.4 min on 4 vCPUs (Intel Xeon).", "Together these used 38 vCPU-minutes."]}}